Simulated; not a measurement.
{"formula": "La3Mg2Al", "space_group": "P-3m1", "property": "Bader charges", "method": {"name": "r²SCAN, with Bader's analysis of the density", "program": "our DFT code", "known_error": "In our tests on over 100 crystals, our DFT code's and VASP's mean charges of an element differed by 0.01 e in the median, and by about 0.3 e at most, in perchlorates, where our DFT code's match a calculation with all the electrons."}, "notes": ["Sites are numbered by element in the order of the structure's list, and are given only where an element's atoms differ by 0.05 e or more.", "A Bader charge is not an oxidation state: in a salt it's usually smaller, and in an alloy it also counts how the atoms share the space.", "Our own script averages the atoms' charges, and gives any maximum of the density on a bond between two like atoms of a non-metal or metalloid to those atoms.", "Electrons between the atoms, as in an electride, count as an atom's unless the density has a maximum there."], "structure": {"cell": {"a": 5.533, "c": 6.777}, "sites": [["La", "1a", 0, 0, 0], ["La", "2d", "1/3", "2/3", 0.345], ["Mg", "2d", "1/3", "2/3", 0.8468], ["Al", "1b", 0, 0, 0.5]], "relaxed_in": "r²SCAN", "starting_structure": "a calculated one from the Alexandria database"}, "values": {"mean_charges_e": {"La": 0.81, "Mg": -0.36, "Al": -1.71}, "charges_of_unlike_sites_e": {"La1": 0.74, "La2": 0.85}, "mean_basin_volumes_Å3": {"La": 29.9, "Mg": 26.0, "Al": 38.0}}, "ground_state": {"method": "r²SCAN", "program": "our DFT code", "energy_above_hull_meV_per_atom": 25, "magnetic_order": "none"}, "run_times": {"this_property": ["Our DFT code, r²SCAN single point with Bader charges (6 atoms, 486 k-points): 14 s on 4 vCPUs (AMD EPYC)."]}}